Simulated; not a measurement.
{"material": "amorphous SiO₂/largely crystalline HfO₂ with an oxide layer of 50% Gd and 50% Sm, at 3.6×10¹⁴ cations/cm²", "family": "thinner and thicker dipole layers between amorphous silica and largely crystalline hafnia", "design": {"dopant": "Sm", "codopant": "Gd", "share": 50, "cations": 4}, "added_cations_1e14_per_cm2": {"Gd": 1.81, "Sm": 1.81}, "method": "Learned potentials made this structure. NEP89 quenched the two films, and PET-MAD relaxed them, and then, with every mass set to 25 u, melted the middle of the stack at 5000 K, held it at 3200 K for 4.5 ps, cooled it to 1400 K in 9 ps and then to 100 K, and relaxed it. r²SCAN in VASP at 420 eV (PAW, Γ point, dipole correction) then relaxed it for up to 12 steps, towards 0.12 eV/Å. Atoms tagged 0 stayed where the potentials put them, and those tagged 2 moved as one body. A threshold shift is the vacuum step of a blank, which is the same stack with a layer of HfO₂, less this stack's. The learned potential is poor for open 4f shells, so it melted Y in place of Gd, and only the DFT relaxation tells the two apart. There Gd is trivalent, with its 4f electrons held in the core, so their levels are left out of the gap. The learned potential is poor for open 4f shells, so it melted Y in place of Sm, and only the DFT relaxation tells the two apart. There Sm is trivalent, with its 4f electrons held in the core, so their levels are left out of the gap. Our DFT code has no PAW file of Eu, Gd or Yb with 4f in the core, so VASP calculated these cells. The undoped ones are our DFT code's. The blank's layer has as many cations as this one. What HSE06 adds to the blank is taken from a blank with eight. No cell was tested for whether bonds still join the silica to the hafnia.", "check_against_measurements": "At this dose the method failed its check. With La, Al and Y, mean shifts from the blank were 0.165 V off, where predicting no shift gives 0.166, though the three came out in the measured order. From the stack with no layer, which wasn't the check's zero, they were 0.05 V off. The measured values were interpolated or scaled from other doses, and the other elements and quantities are unchecked at this one. Measured with Gd alone, in other stacks: about −0.35 V from a cap of unknown dose, though +0.11 V without the gate's silicon overlayer (Caraveo-Frescas et al., Applied Physics Letters, 2012). No measured shift was compared for Sm.", "limits": "There is no silicon channel, gate metal or fixed charge, and the layer was put at the interface by hand. The potentials have no explicit long-range electrostatics. PET-MAD's energies favour large dipoles more than r²SCAN's do, so it probably exaggerates differences between layers. The slab's free faces can set its gap. The melt's height is fixed by an assumed volume for each oxide, which the added thickness mostly repeats.", "note": "This is one small glass. Its step scatters from glass to glass by 0.6 to 1.2 V, depending on the layer, so only the mean of many is a prediction. A state's shares are of its weight inside VASP's PAW spheres, and another division would give other shares.", "caution": "Some of these results are doubtful; see the notes after them.", "zero_of_the_shifts": "The blank only adds HfO₂ to HfO₂, which should shift nothing, yet its vacuum step lies 0.21 ± 0.05 V from that of the stack with no layer, for an unknown cause. So the zero of these shifts is unsure by about that much, and those from the blank were mostly more negative than the measured ones.", "threshold_shift_of_all_cells_V": {"mean": -0.301, "standard_error": 0.076, "cells": 128, "mean_from_the_stack_with_no_layer": -0.088}, "r2SCAN": {"vacuum_step_hafnia_less_silica_eV": -1.995, "slab_gap_eV": 4.263, "highest_filled_state_shares": {"Si": 0.01, "O": 0.96, "Hf": 0.0, "Sm": 0.0, "Gd": 0.02}, "lowest_empty_state_shares": {"Si": 0.0, "O": 0.14, "Hf": 0.86, "Sm": 0.0, "Gd": 0.0}, "threshold_shift_V": 0.436, "largest_force_left_eV_per_angstrom": 0.117, "dopants": {"Gd": {"effective_coordination_number": 4.11, "oxygen_bond_angstrom": 2.228, "share_of_its_oxygens_on_Si": 0.7, "share_of_its_oxygens_on_Hf": 0.4}, "Sm": {"effective_coordination_number": 5.6, "oxygen_bond_angstrom": 2.353, "share_of_its_oxygens_on_Si": 0.5, "share_of_its_oxygens_on_Hf": 0.67}}, "Si_O_Si_bridges": 42, "oxygens_on_one_Si": 12, "O_O_bonds": 0}, "structure_from_the_learned_potentials": {"cell_angstrom": [10.5, 10.5, 28.0], "elements": "Si O Si O Si O Si Si O O O Si O Si O O O Si O O O O Si O Si O O O O Si O O O O O O Si Si Si Si Si O O O O O Si O O O O O O O O O Si O O O Si Si O O O Si O Si O O Si Si O O Hf Hf O O Hf O Hf O O O O Hf Hf O Hf O Hf O O Hf O O O O O Hf O Hf O O O O Hf O O O O Hf O O Hf O O Hf Hf O O Hf O Hf Hf O Hf O O O Hf O O O Hf O O O O O O Hf Hf O O O O Sm O O Sm O Gd Gd", "tags": "0101000011111101111111011001100100101110100001111000001000010100110100101212211221211221122211122111212111112212111122111222121212212212221212221111111111", "positions_angstrom": [[3.743, 9.258, 7.318], [4.93, 3.786, 10.941], [0.996, 9.025, 6.476], [3.633, 1.528, 10.8], [5.669, 6.847, 7.484], [3.729, 0.395, 7.531], [1.188, 6.043, 6.157], [9.689, 3.949, 5.926], [6.876, 9.401, 11.379], [4.905, 1.286, 15.117], [0.886, 2.614, 11.567], [8.686, 0.953, 9.375], [1.47, 7.478, 10.323], [1.352, 3.896, 10.757], [6.398, 7.084, 8.909], [6.715, 3.164, 16.898], [7.124, 3.553, 12.431], [0.194, 3.355, 15.944], [0.089, 4.487, 9.944], [8.962, 9.918, 9.895], [7.144, 5.078, 10.379], [2.361, 0.64, 13.023], [3.985, 4.706, 6.278], [8.622, 1.693, 13.44], [5.799, 10.05, 12.354], [5.349, 4.508, 5.353], [6.988, 3.467, 7.186], [8.48, 1.742, 10.825], [4.298, 9.81, 11.815], [10.188, 5.199, 8.591], [9.614, 4.097, 7.553], [9.42, 9.2, 12.432], [8.946, 6.193, 8.876], [3.477, 3.138, 6.517], [1.916, 5.125, 11.649], [4.702, 2.614, 8.599], [6.177, 4.59, 11.578], [9.838, 7.869, 13.403], [3.973, 2.888, 10.015], [4.295, 1.884, 7.214], [7.612, 2.005, 12.26], [2.595, 9.152, 6.169], [4.532, 5.652, 7.529], [8.241, 4.316, 5.22], [0.747, 9.041, 8.087], [2.554, 3.588, 9.695], [1.699, 6.725, 11.791], [8.276, 7.45, 10.851], [2.915, 7.248, 12.688], [8.18, 1.117, 6.182], [0.695, 7.567, 5.81], [9.844, 1.242, 8.191], [0.072, 10.287, 5.988], [0.232, 5.026, 5.339], [1.901, 10.027, 10.546], [2.716, 5.594, 5.753], [6.854, 4.629, 6.035], [5.634, 1.477, 6.402], [7.288, 1.22, 8.593], [6.246, 1.104, 12.401], [9.772, 1.103, 6.54], [8.409, 9.013, 11.131], [5.046, 8.304, 6.981], [3.22, 8.6, 8.711], [0.257, 6.891, 12.522], [7.646, 6.457, 9.746], [6.85, 6.189, 6.545], [1.767, 8.797, 9.421], [0.929, 5.877, 7.768], [10.278, 2.436, 5.742], [2.997, 0.264, 11.556], [7.044, 1.832, 7.097], [0.234, 8.397, 14.645], [2.975, 3.111, 20.767], [5.386, 1.672, 17.343], [1.726, 6.603, 22.353], [5.829, 4.858, 22.777], [9.388, 4.782, 19.042], [7.693, 10.225, 18.628], [0.579, 4.854, 22.78], [1.726, 3.106, 22.353], [1.022, 0.37, 15.638], [8.224, 3.105, 20.768], [9.101, 10.1, 17.331], [4.288, 6.507, 17.109], [9.638, 8.354, 21.249], [6.976, 3.106, 22.354], [5.801, 9.178, 13.776], [2.616, 3.252, 18.632], [0.582, 8.354, 22.774], [4.388, 8.358, 21.249], [5.503, 10.107, 20.964], [4.075, 4.811, 19.096], [5.024, 9.896, 15.517], [1.557, 5.013, 18.553], [0.581, 1.356, 22.776], [8.223, 6.609, 20.767], [9.334, 1.456, 19.13], [8.529, 7.097, 13.89], [5.365, 4.842, 17.165], [3.022, 4.859, 22.725], [1.598, 8.896, 15.933], [0.252, 6.602, 20.964], [4.18, 1.486, 19.071], [8.484, 6.373, 16.928], [6.255, 10.307, 17.015], [2.892, 10.302, 18.73], [3.56, 0.256, 16.858], [0.254, 3.106, 20.963], [2.973, 10.105, 20.766], [3.47, 8.616, 15.245], [9.639, 4.854, 21.25], [5.977, 5.572, 15.384], [4.006, 3.239, 17.006], [8.118, 3.164, 18.516], [6.822, 8.455, 18.873], [8.273, 1.359, 22.725], [1.725, 10.104, 22.35], [3.019, 6.601, 18.556], [6.806, 1.56, 18.836], [1.597, 1.441, 18.929], [9.639, 1.356, 21.25], [5.831, 1.356, 22.779], [6.975, 6.607, 22.352], [0.1, 0.87, 17.555], [3.023, 8.356, 22.724], [7.738, 6.774, 18.773], [3.023, 1.358, 22.719], [1.244, 9.63, 17.86], [8.27, 4.857, 22.722], [4.388, 4.857, 21.25], [9.616, 7.617, 18.929], [8.274, 8.356, 22.725], [8.223, 10.108, 20.768], [10.409, 6.098, 17.739], [5.502, 3.106, 20.965], [2.974, 6.606, 20.767], [5.832, 8.359, 22.776], [9.471, 2.618, 16.795], [0.25, 10.105, 20.964], [6.765, 4.963, 18.643], [4.391, 1.356, 21.248], [6.977, 10.106, 22.354], [5.502, 6.608, 20.962], [5.74, 5.793, 12.517], [0.675, 2.81, 14.501], [1.475, 2.849, 16.852], [4.664, 7.003, 13.827], [1.54, 7.2, 17.172], [10.329, 4.923, 15.948], [2.666, 1.728, 15.157], [3.738, 8.447, 19.091], [8.081, 5.422, 14.992], [0.13, 1.261, 12.948]]}, "structure_after_r2SCAN": {"cell_angstrom": [10.5, 10.5, 28.0], "elements": "Si O Si O Si O Si Si O O O Si O Si O O O Si O O O O Si O Si O O O O Si O O O O O O Si Si Si Si Si O O O O O Si O O O O O O O O O Si O O O Si Si O O O Si O Si O O Si Si O O Hf Hf O O Hf O Hf O O O O Hf Hf O Hf O Hf O O Hf O O O O O Hf O Hf O O O O Hf O O O O Hf O O Hf O O Hf Hf O O Hf O Hf Hf O Hf O O O Hf O O O Hf O O O O O O Hf Hf O O O O Sm O O Sm O Gd Gd", "tags": "0101000011111101111111011001100100101110100001111000001000010100110100101212211221211221122211122111212111112212111122111222121212212212221212221111111111", "positions_angstrom": [[3.743, 9.258, 7.318], [4.876, 3.772, 10.994], [0.996, 9.025, 6.476], [3.555, 1.524, 10.687], [5.669, 6.847, 7.484], [3.729, 0.395, 7.531], [1.188, 6.043, 6.157], [9.689, 3.949, 5.926], [6.78, 9.433, 11.124], [4.836, 1.719, 14.765], [0.898, 2.497, 11.462], [8.691, 0.914, 9.326], [1.428, 7.405, 10.255], [1.305, 3.854, 10.754], [6.398, 7.084, 8.909], [6.504, 3.589, 16.516], [7.175, 3.548, 12.359], [-0.013, 3.786, 15.498], [0.053, 4.477, 9.948], [8.88, 9.828, 9.667], [7.086, 5.019, 10.288], [2.339, 0.654, 12.909], [3.985, 4.706, 6.278], [8.409, 1.497, 13.402], [5.721, 10.125, 12.078], [5.349, 4.508, 5.353], [6.988, 3.467, 7.186], [8.543, 1.654, 10.809], [4.215, 9.789, 11.615], [10.188, 5.199, 8.591], [9.614, 4.097, 7.553], [9.341, 9.31, 12.175], [8.946, 6.193, 8.876], [3.477, 3.138, 6.517], [1.772, 5.075, 11.728], [4.702, 2.614, 8.599], [6.168, 4.574, 11.54], [9.713, 8.03, 13.204], [3.942, 2.915, 9.991], [4.295, 1.884, 7.214], [7.556, 1.967, 12.159], [2.595, 9.152, 6.169], [4.532, 5.652, 7.529], [8.241, 4.316, 5.22], [0.747, 9.041, 8.087], [2.548, 3.675, 9.699], [1.57, 6.69, 11.748], [8.182, 7.415, 10.846], [2.78, 7.259, 12.612], [8.18, 1.117, 6.182], [0.695, 7.567, 5.81], [9.844, 1.242, 8.191], [0.072, 10.287, 5.988], [0.232, 5.026, 5.339], [1.798, 9.991, 10.493], [2.716, 5.594, 5.753], [6.854, 4.629, 6.035], [5.634, 1.477, 6.402], [7.288, 1.22, 8.593], [6.119, 1.191, 12.057], [9.772, 1.103, 6.54], [8.308, 9.002, 10.93], [5.046, 8.304, 6.981], [3.22, 8.6, 8.711], [0.12, 6.946, 12.435], [7.625, 6.41, 9.716], [6.85, 6.189, 6.545], [1.745, 8.747, 9.395], [0.929, 5.877, 7.768], [10.278, 2.436, 5.742], [2.909, 0.264, 11.43], [7.044, 1.832, 7.097], [0.115, 8.748, 14.334], [2.748, 3.541, 20.291], [5.206, 2.082, 16.93], [1.499, 7.033, 21.877], [5.602, 5.288, 22.301], [9.191, 5.212, 18.613], [7.484, 10.626, 18.169], [0.352, 5.284, 22.303], [1.499, 3.535, 21.877], [0.793, 0.785, 15.177], [7.997, 3.535, 20.291], [8.876, 10.574, 16.852], [3.967, 6.793, 16.56], [9.411, 8.783, 20.773], [6.749, 3.536, 21.878], [5.774, 9.425, 13.576], [2.378, 3.669, 18.183], [0.355, 8.784, 22.297], [4.161, 8.787, 20.773], [5.276, 10.537, 20.487], [3.85, 5.239, 18.653], [4.848, 10.314, 15.134], [1.351, 5.429, 18.084], [0.354, 1.786, 22.3], [7.996, 7.038, 20.29], [9.148, 1.897, 18.674], [8.366, 7.363, 13.711], [5.145, 5.2, 16.877], [2.795, 5.289, 22.249], [1.481, 9.345, 15.548], [0.025, 7.032, 20.487], [3.975, 1.882, 18.625], [8.286, 6.622, 16.507], [5.986, 10.686, 16.68], [2.68, 10.743, 18.27], [3.317, 0.694, 16.385], [0.027, 3.536, 20.487], [2.746, 10.535, 20.289], [3.346, 8.998, 14.942], [9.412, 5.284, 20.774], [5.855, 5.904, 15.175], [3.795, 3.623, 16.596], [7.918, 3.591, 18.092], [6.643, 8.843, 18.404], [8.046, 1.789, 22.249], [1.498, 10.534, 21.874], [2.789, 7.027, 18.072], [6.627, 1.966, 18.397], [1.394, 1.873, 18.475], [9.412, 1.786, 20.773], [5.604, 1.786, 22.302], [6.748, 7.036, 21.876], [-0.118, 1.31, 17.095], [2.796, 8.786, 22.248], [7.562, 7.168, 18.299], [2.796, 1.787, 22.242], [1.022, 10.099, 17.42], [8.043, 5.287, 22.246], [4.161, 5.287, 20.774], [9.406, 8.034, 18.442], [8.047, 8.786, 22.249], [7.996, 10.537, 20.292], [10.208, 6.499, 17.267], [5.275, 3.536, 20.488], [2.746, 7.036, 20.29], [5.604, 8.788, 22.3], [9.238, 3.116, 16.368], [0.023, 10.535, 20.487], [6.557, 5.363, 18.308], [4.164, 1.786, 20.771], [6.75, 10.536, 21.878], [5.275, 7.038, 20.486], [5.842, 5.783, 12.523], [0.344, 3.157, 14.069], [1.252, 3.257, 16.416], [4.604, 7.232, 13.738], [1.32, 7.667, 16.782], [10.234, 5.369, 15.487], [2.56, 2.253, 14.681], [3.51, 8.868, 18.592], [7.854, 5.531, 14.544], [-0.036, 1.161, 12.888]]}, "notes_on_the_results": {"known_limit": "Where our DFT code holds a lanthanide's 4f shell in the core, it uses pslibrary's PAW files with an added f projector. That projector was set by agreement with VASP, so a repeat in VASP isn't wholly independent. "}, "run_times": ["melt and quench of 2 cells with the learned potential PET-MAD, 64 runs (154 atoms): 2,703 to 4,880 s each on 4 vCPUs (AMD EPYC).", "r²SCAN relaxation in VASP, 128 runs (154 atoms): 825 to 3,685 s each on 16 vCPUs (AMD EPYC, Intel Xeon).", "HSE06 single point in VASP, 4 runs (154 atoms): 1,452 to 1,565 s each on 16 vCPUs (AMD EPYC)."]}